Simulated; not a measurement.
{"formula": "Tl2TaBr2Cl4", "space_group": "C2/m", "property": "refractive index and optical absorption", "method": {"name": "r²SCAN+rVV10 by independent particles, moved to HSE06's gap, without excitons, local fields, phonons or spin–orbit coupling", "program": "dft", "known_error": "We have no test on magnets, and in our tests on 54 other crystals with direct gaps over 1.2 eV, it missed the refractive index measured below the gap by 3% on average."}, "notes": ["Spin–orbit coupling, which is left out, may change the gap and this spectrum.", "The onsets share the error of HSE06's gap. In our one test on a magnet of a 4d or 5d metal HSE06's gap was about 2 eV wider than the measured one, and in 44 magnetic insulators of 3d metals it missed by 0.7 eV on average.", "The remaining notes are on the crystal's structure and ground state.", "Without a U, the gap in r²SCAN+rVV10 of a compound with moments on an open d shell can be several times too narrow.", "The magnetic orders were compared without spin–orbit coupling, which is strong on Ta, and can change which is lowest.", "r²SCAN+rVV10 can choose the wrong magnetic order, or give one to a crystal that really has none."], "caution": "Some of these results are doubtful; see the notes after them.", "values": {"refractive_index_at_long_wavelengths": 2.13, "electronic_permittivity": 4.53, "refractive_index_at_589_nm": 2.1, "refractive_index_at_589_nm_by_polarisation": {"at 12° from a": 2.04, "at 23° from c": 2.13, "along b": 2.13}, "birefringence_at_long_wavelengths": 0.018, "birefringence_at_589_nm": 0.083, "abbe_number": null, "onset_of_direct_absorption_at_1_per_μm_eV": 1.46, "onset_above_band_gap_eV": 0.28, "onset_of_direct_absorption_at_10_per_μm_eV": 2.63, "direct_absorption_at_589_nm_per_μm": 0.25, "efficiency_of_an_ideal_solar_cell_0.5_μm_thick_by_direct_absorption_percent": 12.3}, "structure": {"cell": {"a": 12.605, "b": 6.894, "c": 6.967, "beta": 124.12}, "sites": [["Tl", "4i", 0.2459, 0, 0.7605], ["Ta", "2a", 0, 0, 0], ["Br", "4i", 0.2475, 0, 0.2747], ["Cl", "8j", 0.0116, 0.2425, 0.7666]], "relaxed_in": "r²SCAN+rVV10", "starting_structure": "a calculated one from the Alexandria database"}, "ground_state": {"method": "r²SCAN+rVV10", "program": "dft", "energy_above_hull_meV_per_atom": 24, "magnetic_order": "antiferromagnetic"}, "notes_on_the_results": {"notes": ["Every transition is moved up by 0.90 eV, which makes the least direct gap 1.41 eV, as in HSE06. The band gap in HSE06 is 1.18 eV, and without phonons nothing is absorbed between the two.", "The transition across r²SCAN+rVV10's least direct gap is forbidden or nearly so: its Kane energy 2|p|²/m is under 0.01 eV. No transition at that point up to 3.0 eV higher has a mean Kane energy of 1 eV.", "The polarisations' onsets lie close together: their spread, from where one reaches 1 per μm to where all do, is 0.02 eV.", "Up to 8 eV, the mean ε₂, smoothed by 0.1 eV, has peaks of 0.37 at 1.5 eV, 0.77 at 1.9 eV, 0.90 at 2.6 eV and 7.2 at 7.5 eV.", "Light of 589 nm lies above the direct gap, so the index there is the real part of a complex one, which we haven't tested and which can change fast with the wavelength. The mean index rises by 0.0195 from 656 to 486 nm, for an Abbe number of 56.5, which doesn't count, since the crystal absorbs at or near those wavelengths.", "Sunlight (AM1.5G) offers 41.1 mA/cm² above the band gap of 1.18 eV, of which a film 500 nm thick on a mirror, with no reflection at its front, absorbs 15.6 by direct transitions. With only the radiative loss of a perfect absorber with that gap, a film's efficiency would be 12.3%. That is as uncertain as the absorption near the edge.", "The shift exceeds the gap that it corrects, so the strength of the absorption near the edge is uncertain. Where that absorption is strong, the index is uncertain too, even at long wavelengths. In a magnet one shift for all transitions is crude, and those within an ion's own shell, which colour many such crystals, are missing. With Tl, spin–orbit coupling could lower the edge by anything from almost nothing to about 1.2 eV, and no value from this spectrum is corrected for that. If p, d or f levels of Tl form a band edge, spin–orbit coupling mixes them, which can brighten a weak or forbidden transition, though not one that parity forbids."]}, "run_times": {"this_property": ["HSE06 single point with band energies (18 atoms, 18 k-points, bands at 7 k-points, spin-polarised): 87 s on 16 vCPUs (Intel Xeon).", "r²SCAN+rVV10 single point with independent-particle optics (18 atoms, 192 k-points, 180 bands, k·p interpolation between the k-points, spin-polarised): 2.2 min on 16 vCPUs (Intel Xeon).", "r²SCAN+rVV10 single point with independent-particle optics (18 atoms, 192 k-points, 1 k-point for the optics, 38 empty bands, spin-polarised): 64 s on 16 vCPUs (Intel Xeon).", "Together these used 75 vCPU-minutes."]}}